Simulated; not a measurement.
{"formula": "C14H12Cl6Si2", "space_group": "P-1", "property": "band gap under pressure", "method": {"name": "r²SCAN+rVV10, from cells of slightly less and more volume with the shape and atoms relaxed, at 0 K", "program": "dft", "known_error": "In our tests of r²SCAN on nine mostly stiff crystals without moments, the gap's dE/d ln V was on average 1.0 eV from the measured one and its dE/dP 7 meV per GPa, though a soft crystal's error per GPa can be many times that."}, "notes": ["Its molecules, chains or layers are only weakly bound to one another, so the modulus, and any slope per GPa, is rough.", "The remaining notes are on the crystal's structure and ground state.", "In a crystal of molecules, the gap in r²SCAN+rVV10 was typically 35 to 45% narrower than by G₀W₀ in our tests."], "caution": "Some of these results are doubtful; see the notes after them.", "values": {"gap_slope_with_pressure_meV_per_GPa": -74.7, "gap_slope_with_log_volume_eV": 0.75, "least_direct_gap_slope_with_log_volume_eV": 1.27, "hydrostatic_bulk_modulus_GPa": 10.0}, "structure": {"cell": {"a": 6.306, "b": 8.55, "c": 9.341, "alpha": 80.64, "beta": 70.75, "gamma": 68.39}, "sites": [["Si", "2i", 0.1501, 0.1946, 0.3422], ["C", "2i", 0.0409, 0.1726, 0.866], ["C", "2i", 0.0472, 0.0688, 0.7637], ["C", "2i", 0.1143, 0.9879, 0.4305], ["C", "2i", 0.1274, 0.8813, 0.3113], ["C", "2i", 0.14, 0.6722, 0.1051], ["C", "2i", 0.3122, 0.7276, 0.2781], ["C", "2i", 0.3177, 0.6232, 0.1765], ["H", "2i", 0.1423, 0.5901, 0.0271], ["H", "2i", 0.1782, 0.1325, 0.9227], ["H", "2i", 0.1916, 0.9491, 0.741], ["H", "2i", 0.2711, 0.9251, 0.4716], ["H", "2i", 0.4503, 0.6884, 0.3345], ["H", "2i", 0.4597, 0.5026, 0.1539], ["Cl", "2i", 0.1643, 0.6382, 0.6861], ["Cl", "2i", 0.268, 0.3017, 0.4663], ["Cl", "2i", 0.3965, 0.161, 0.1329]], "relaxed_in": "r²SCAN+rVV10", "starting_structure": "a measured one from the Crystallography Open Database"}, "ground_state": {"method": "r²SCAN+rVV10", "program": "dft", "energy_above_hull_meV_per_atom": 112, "band_gap_eV": 4.39, "magnetic_order": "none"}, "notes_on_the_results": {"notes": ["With 2% less and more volume (steps of 0.02 in ln V), and the shape and atoms relaxed, the pressure changes by +0.22 and −0.18 GPa, which is a bulk modulus of 10.0 GPa. Each 1% of volume changes a by 0.46%, b by 0.16% and c by 0.42%, and the angles too.", "The r²SCAN+rVV10 gap changes by −14 meV when squeezed and by +16 meV when stretched, so dE/d ln V is 0.75 eV and dE/dP is −74.7 meV per GPa.", "The least direct gap changes by −25 meV when squeezed and by +26 meV when stretched, so its dE/d ln V is 1.27 eV and its dE/dP is −126.6 meV per GPa.", "A slope of under 1 eV in the volume is within the method's error, so even its sign is unsure.", "The remaining notes are on the crystal's structure and ground state.", "Its volume ends 6% smaller than in the measured structure from which it began. The calculation leaves out thermal and zero-point expansion."]}, "run_times": {"this_property": ["r²SCAN+rVV10 relaxation in a fixed cell, 11 runs (34 atoms, 96 k-points): from 18 s (4 steps) to 95 s (8 steps) on 16 vCPUs, summing to 9.2 min.", "r²SCAN+rVV10 single point with band energies, 3 runs (34 atoms, 24 k-points, bands at 77 k-points): 11 to 17 s each on 16 vCPUs, summing to 45 s.", "Together these used 2.7 vCPU-hours."]}}